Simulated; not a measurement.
{"material": "NiAl(110) on La₂O₃(0001) (A-type sesquioxide structure)", "family": "metal films on oxides and halides", "design": {"metal": "NiAl(110)", "substrate": "La2O3(0001)"}, "interface": "NiAl(110) on La₂O₃(0001) (A-type sesquioxide structure)", "metal_structure": "caesium chloride", "model": "A clean film on a clean face, at 0 K. It is strained to a common cell with at least six of its atoms to a layer, and never to a smaller one or a multiple of that, even where the two lattices match, so it usually meets the face at many different sites. The work of adhesion is the work to part them, or twice the metal's surface energy if that is less. The contact angle follows from it by the Young–Dupré equation.", "method": "r²SCAN+rVV10 with PAW at 450 eV, in the DFT code. The learned potential PET-MAD searched for the face's reconstruction and the film's placing, and DFT relaxed the lowest that it found, with the ceramic's lower half held and the film's outer layers rigid. There is no dipole correction. Each material's crystal and surface energy, and an insulator's band edges, were calculated once beforehand, and aren't among this design's timed runs.", "check_against_measurements": {"summary": "The work of adhesion was compared with published wetting, mostly read at second hand (Harding 1970, Ogino 1973, Li 1992, Gladkikh 2015, and others). Nearly all is of liquid drops, whose works were divided by 0.78, the median ratio of the liquids' measured tensions to the calculated surface energies. On 46 pairs, changes were 0.73 J/m² off, against 0.84 for predicting none, but changes of substrate alone were no better than predicting none, and Fe, Co and Ni on silica came out about 1 J/m² too low. So the least change is supported only for a change of metal. A single contact angle, fitted to all pairs, does better, at 0.60. Pairs that reacted in the laboratory were left out, though some are allowed here, such as Ti on MgO. The angle was not scored, and the height and the barrier are unchecked. Three pairs that were found later, on Y₂O₃ and BaTiO₃, were missed by 0.4 to 0.6 J/m², and leave those figures nearly as they are. Only 16 of the listed crystals were compared, so the rest are unchecked, as are films of Sb, Bi and compounds.", "properties": {"work of adhesion": {"bar": "missed, with an error in a change of 0.73 J/m² where at most 0.45 was allowed, and 73% of signs right where 80% were needed", "least_change_taken_as_resolved": "0.8 J/m²"}}, "failed": {"a work of adhesion's change between two substrates": "an error in a change of 0.68 J/m², against a bar of 0.45 and 0.60 for predicting no change"}}, "warnings": ["The film is perfectly ordered, and none of its elements is let gather at a face. Its contact angle is only formal."], "work_of_adhesion_J_per_m2": 1.05, "work_to_part_J_per_m2": 1.05, "work_to_part_before_sides_relax_J_per_m2": 1.86, "work_to_part_by_PET_MAD_J_per_m2": 0.75, "given_back_as_sides_relax_J_per_m2": {"film": 0.25, "ceramic": 0.55}, "contact_angle_degrees": 118, "metal_surface_energy_J_per_m2": 2.0, "ceramic_surface_energy_mean_of_both_faces_J_per_m2": 0.98, "first_layer_above_highest_ceramic_atom_angstrom": 2.07, "first_layer_to_nearest_ceramic_atom": {"Al–O": {"least_angstrom": 1.86, "mean_angstrom": 2.53, "film_atoms": 8, "film_atoms_near_the_least": 4, "near_means_within_angstrom": 0.35}, "Al–La": {"least_angstrom": 3.21, "mean_angstrom": 3.35, "film_atoms": 8, "film_atoms_near_the_least": 7, "near_means_within_angstrom": 0.35}, "Ni–O": {"least_angstrom": 2.1, "mean_angstrom": 3.17, "film_atoms": 8, "film_atoms_near_the_least": 1, "near_means_within_angstrom": 0.35}, "Ni–La": {"least_angstrom": 3.13, "mean_angstrom": 3.38, "film_atoms": 8, "film_atoms_near_the_least": 6, "near_means_within_angstrom": 0.35}}, "in_the_top_angstrom_of_a_cell_of_the_bare_face": "1 O and 1 La", "area_angstrom2": 93.6, "film_principal_strains": [0.0633, -0.0473], "angle_as_laid_between_film_shortest_in_plane_bond_and_face_shortest_repeat_degrees": 4.7, "k_mesh": [4, 2, 1], "electron_barrier_with_HSE06_edges_eV": 1.87, "ceramic_HSE06_gap_on_its_mesh_eV": 5.29, "barrier_range_over_the_middle_atoms_eV": 0.74, "barrier_definition": "The bulk's HSE06 conduction edge, lined up on the electrostatic potential at the slab's middle atoms, less the slab's r²SCAN+rVV10 Fermi level. The range is the span of those atoms' line-ups. That span is between single sites of a thin, relaxed slab, and isn't the mean's error. In 173 test designs the innermost atoms alone moved the mean by at most about 0.25 eV.", "bulk_HSE06_and_r2SCAN_edges_seconds_on_16_CPUs": 53, "crystals": ["NiAl is indexed in Pm-3m, with a = 2.857 Å, as DFT relaxed it. It started from the Crystallography Open Database's entry 9008802, which PET-MAD relaxed first."], "structure_relaxed_by_PET_MAD": {"cell_angstrom": [[0.0, 6.805, 0.0], [-13.75, 3.402, 0.0], [0.0, 0.0, 29.913]], "elements": ["O", "O", "O", "O", "O", "O", "O", "La", "La", "La", "La", "La", "La", "La", "O", "O", "O", "O", "O", "O", "O", "La", "La", "La", "La", "La", "La", "La", "O", "O", "O", "O", "O", "O", "O", "O", "O", "O", "O", "O", "O", "O", "La", "La", "La", "La", "La", "La", "La", "O", "O", "O", "O", "O", "O", "O", "La", "La", "La", "La", "La", "La", "La", "O", "O", "O", "O", "O", "O", "O", "Al", "Al", "Al", "Al", "Al", "Al", "Al", "Al", "Ni", "Ni", "Ni", "Ni", "Ni", "Ni", "Ni", "Ni", "Al", "Al", "Al", "Al", "Al", "Al", "Al", "Al", "Ni", "Ni", "Ni", "Ni", "Ni", "Ni", "Ni", "Ni", "Al", "Al", "Al", "Al", "Al", "Al", "Al", "Al", "Ni", "Ni", "Ni", "Ni", "Ni", "Ni", "Ni", "Ni", "Al", "Al", "Al", "Al", "Al", "Al", "Al", "Al", "Ni", "Ni", "Ni", "Ni", "Ni", "Ni", "Ni", "Ni"], "positions_angstrom": [[-9.816, 5.675, 5.5], [-11.78, 9.077, 5.5], [-5.888, 5.675, 5.5], [-7.852, 2.272, 5.5], [-13.745, 5.675, 5.5], [-1.959, 5.675, 5.5], [-3.923, 2.272, 5.5], [-7.84, 4.549, 6.103], [-9.804, 7.951, 6.103], [-3.911, 4.549, 6.103], [-5.876, 7.951, 6.103], [-11.768, 4.549, 6.103], [-13.733, 7.951, 6.103], [-1.947, 1.147, 6.103], [-9.841, 3.388, 7.606], [-11.805, 6.79, 7.606], [-5.912, 3.388, 7.606], [-7.876, 6.79, 7.606], [-0.019, 6.79, 7.606], [-1.983, 3.388, 7.606], [-3.948, 6.79, 7.606], [-9.818, 5.673, 9.084], [-11.782, 9.076, 9.084], [-5.889, 5.673, 9.084], [-7.853, 2.271, 9.084], [-13.746, 5.673, 9.084], [-1.96, 5.673, 9.084], [-3.925, 2.271, 9.084], [-7.857, 4.536, 9.743], [-9.822, 7.939, 9.743], [-3.929, 4.536, 9.743], [-5.893, 7.939, 9.743], [-11.786, 4.536, 9.743], [-0.0, 4.536, 9.743], [-1.964, 1.134, 9.743], [-9.911, 5.644, 11.528], [-11.752, 9.03, 11.56], [-5.895, 5.743, 11.637], [-7.908, 2.171, 11.662], [0.134, 2.31, 11.507], [-1.967, 5.64, 11.526], [-3.933, 2.374, 11.606], [-7.908, 4.542, 12.186], [-9.87, 7.84, 12.189], [-3.918, 4.62, 12.226], [-5.813, 8.006, 12.22], [-11.834, 4.461, 12.228], [-13.782, 7.956, 12.205], [-1.849, 1.18, 12.174], [-9.963, 3.39, 13.991], [-11.739, 6.765, 14.107], [-6.376, 3.588, 13.732], [-8.253, 6.391, 13.958], [-0.046, -0.074, 13.635], [-1.6, 3.274, 13.799], [-3.417, 7.154, 13.686], [-9.861, 5.495, 15.408], [-11.719, 8.941, 15.417], [-6.045, 5.47, 15.222], [-7.813, 2.108, 15.045], [-0.066, 2.432, 15.451], [-2.053, 5.825, 15.159], [-3.863, 2.225, 15.156], [-7.87, 4.181, 16.221], [-9.664, 7.949, 16.139], [-3.985, 4.529, 14.74], [-5.847, 7.764, 14.751], [-12.122, 4.311, 16.175], [-0.164, 4.835, 16.189], [-1.915, 1.188, 16.097], [-5.756, 5.76, 18.408], [-2.376, 3.196, 18.338], [-10.966, 6.191, 18.475], [-7.513, 3.674, 17.957], [-4.122, 7.852, 18.34], [-14.257, 8.604, 17.976], [-12.517, 4.071, 17.986], [-9.313, 8.24, 17.937], [-6.693, 8.107, 18.294], [-3.209, 5.512, 18.289], [-11.775, 8.537, 18.513], [-8.362, 5.992, 18.456], [-4.922, 3.386, 18.251], [-1.51, 0.822, 18.134], [-13.509, 6.309, 18.493], [-10.063, 3.813, 18.484], [-7.496, 7.05, 20.36], [-4.081, 4.473, 20.325], [-12.686, 7.449, 20.406], [-9.236, 4.919, 20.391], [-5.802, 2.357, 20.308], [-2.356, 6.602, 20.267], [-14.454, 5.289, 20.338], [-10.952, 9.595, 20.41], [-4.932, 6.817, 20.421], [-1.475, 4.278, 20.319], [-10.061, 7.292, 20.377], [-6.692, 4.657, 20.329], [-3.238, 2.141, 20.389], [-13.557, 9.8, 20.181], [-11.861, 5.078, 20.381], [-8.366, 2.57, 20.246], [-5.811, 5.759, 22.392], [-2.373, 3.207, 22.392], [-10.967, 6.184, 22.392], [-7.529, 3.632, 22.392], [-4.092, 7.885, 22.392], [-14.404, 8.736, 22.392], [-12.686, 4.057, 22.392], [-9.248, 8.31, 22.392], [-6.67, 8.098, 22.392], [-3.232, 5.546, 22.392], [-11.826, 8.523, 22.392], [-8.389, 5.971, 22.392], [-4.951, 3.42, 22.392], [-1.514, 0.868, 22.392], [-13.545, 6.396, 22.392], [-10.108, 3.845, 22.392], [-7.529, 7.034, 24.413], [-4.092, 4.483, 24.413], [-12.686, 7.46, 24.413], [-9.248, 4.908, 24.413], [-5.811, 2.356, 24.413], [-2.373, 6.609, 24.413], [-14.405, 5.333, 24.413], [-10.967, 9.586, 24.413], [-4.951, 6.822, 24.413], [-1.514, 4.27, 24.413], [-10.108, 7.247, 24.413], [-6.67, 4.695, 24.413], [-3.232, 2.144, 24.413], [-13.545, 9.799, 24.413], [-11.826, 5.121, 24.413], [-8.389, 2.569, 24.413]]}, "structure_relaxed_by_DFT": {"cell_angstrom": [[0.0, 6.805, 0.0], [-13.75, 3.402, 0.0], [0.0, 0.0, 29.913]], "elements": ["O", "O", "O", "O", "O", "O", "O", "La", "La", "La", "La", "La", "La", "La", "O", "O", "O", "O", "O", "O", "O", "La", "La", "La", "La", "La", "La", "La", "O", "O", "O", "O", "O", "O", "O", "O", "O", "O", "O", "O", "O", "O", "La", "La", "La", "La", "La", "La", "La", "O", "O", "O", "O", "O", "O", "O", "La", "La", "La", "La", "La", "La", "La", "O", "O", "O", "O", "O", "O", "O", "Al", "Al", "Al", "Al", "Al", "Al", "Al", "Al", "Ni", "Ni", "Ni", "Ni", "Ni", "Ni", "Ni", "Ni", "Al", "Al", "Al", "Al", "Al", "Al", "Al", "Al", "Ni", "Ni", "Ni", "Ni", "Ni", "Ni", "Ni", "Ni", "Al", "Al", "Al", "Al", "Al", "Al", "Al", "Al", "Ni", "Ni", "Ni", "Ni", "Ni", "Ni", "Ni", "Ni", "Al", "Al", "Al", "Al", "Al", "Al", "Al", "Al", "Ni", "Ni", "Ni", "Ni", "Ni", "Ni", "Ni", "Ni"], "positions_angstrom": [[-9.816, 5.675, 5.5], [-11.78, 9.077, 5.5], [-5.888, 5.675, 5.5], [-7.852, 2.272, 5.5], [-13.745, 5.675, 5.5], [-1.959, 5.675, 5.5], [-3.923, 2.272, 5.5], [-7.84, 4.549, 6.103], [-9.804, 7.951, 6.103], [-3.911, 4.549, 6.103], [-5.876, 7.951, 6.103], [-11.768, 4.549, 6.103], [-13.733, 7.951, 6.103], [-1.947, 1.147, 6.103], [-9.841, 3.388, 7.606], [-11.805, 6.79, 7.606], [-5.912, 3.388, 7.606], [-7.876, 6.79, 7.606], [-0.019, 6.79, 7.606], [-1.983, 3.388, 7.606], [-3.948, 6.79, 7.606], [-9.818, 5.673, 9.084], [-11.782, 9.076, 9.084], [-5.889, 5.673, 9.084], [-7.853, 2.271, 9.084], [-13.746, 5.673, 9.084], [-1.96, 5.673, 9.084], [-3.925, 2.271, 9.084], [-7.857, 4.536, 9.743], [-9.822, 7.939, 9.743], [-3.929, 4.536, 9.743], [-5.893, 7.939, 9.743], [-11.786, 4.536, 9.743], [0.0, 4.536, 9.743], [-1.964, 1.134, 9.743], [-9.9, 5.644, 11.511], [-11.76, 9.031, 11.57], [-5.896, 5.742, 11.64], [-7.905, 2.169, 11.653], [0.115, 2.301, 11.502], [-1.954, 5.643, 11.528], [-3.925, 2.373, 11.59], [-7.904, 4.53, 12.184], [-9.868, 7.838, 12.186], [-3.914, 4.62, 12.243], [-5.802, 8.007, 12.228], [-11.825, 4.472, 12.234], [-13.776, 7.944, 12.208], [-1.864, 1.178, 12.184], [-9.944, 3.397, 13.917], [-11.754, 6.757, 14.025], [-6.297, 3.542, 13.672], [-8.242, 6.419, 13.908], [-0.002, -0.043, 13.664], [-1.627, 3.28, 13.756], [-3.474, 7.105, 13.648], [-9.848, 5.504, 15.382], [-11.734, 8.959, 15.327], [-6.027, 5.49, 15.183], [-7.816, 2.1, 14.997], [-0.059, 2.406, 15.403], [-2.059, 5.82, 15.17], [-3.886, 2.235, 15.157], [-7.856, 4.169, 16.176], [-9.678, 7.946, 16.091], [-3.973, 4.518, 14.772], [-5.846, 7.765, 14.788], [-12.076, 4.324, 16.146], [-0.152, 4.812, 16.13], [-1.914, 1.196, 16.069], [-5.748, 5.753, 18.373], [-2.354, 3.186, 18.32], [-10.938, 6.171, 18.456], [-7.506, 3.671, 17.93], [-4.127, 7.839, 18.319], [-14.202, 8.554, 17.934], [-12.47, 4.047, 17.955], [-9.303, 8.215, 17.896], [-6.712, 8.09, 18.278], [-3.188, 5.495, 18.26], [-11.743, 8.504, 18.472], [-8.353, 5.974, 18.439], [-4.911, 3.373, 18.27], [-1.46, 0.794, 18.079], [-13.464, 6.283, 18.478], [-10.024, 3.805, 18.467], [-7.496, 7.048, 20.326], [-4.075, 4.474, 20.289], [-12.687, 7.456, 20.37], [-9.235, 4.92, 20.366], [-5.807, 2.356, 20.268], [-2.348, 6.597, 20.213], [-14.453, 5.284, 20.296], [-10.965, 9.599, 20.366], [-4.939, 6.818, 20.379], [-1.461, 4.278, 20.281], [-10.058, 7.302, 20.347], [-6.7, 4.654, 20.279], [-3.238, 2.137, 20.332], [-13.553, 9.792, 20.115], [-11.865, 5.075, 20.349], [-8.37, 2.57, 20.191], [-5.826, 5.772, 22.343], [-2.388, 3.22, 22.343], [-10.982, 6.198, 22.343], [-7.545, 3.646, 22.343], [-4.107, 7.899, 22.343], [-14.42, 8.749, 22.343], [-12.701, 4.071, 22.343], [-9.263, 8.324, 22.343], [-6.685, 8.111, 22.343], [-3.248, 5.56, 22.343], [-11.842, 8.537, 22.343], [-8.404, 5.985, 22.343], [-4.966, 3.433, 22.343], [-1.529, 0.882, 22.343], [-13.56, 6.41, 22.343], [-10.123, 3.858, 22.343], [-7.545, 7.048, 24.363], [-4.107, 4.496, 24.363], [-12.701, 7.474, 24.363], [-9.263, 4.922, 24.363], [-5.826, 2.37, 24.363], [-2.388, 6.623, 24.363], [-14.42, 5.347, 24.363], [-10.982, 9.6, 24.363], [-4.966, 6.836, 24.363], [-1.529, 4.284, 24.363], [-10.123, 7.261, 24.363], [-6.685, 4.709, 24.363], [-3.248, 2.157, 24.363], [-13.56, 9.812, 24.363], [-11.842, 5.134, 24.363], [-8.404, 2.583, 24.363]]}, "notes_on_the_results": {"warnings": ["The ceramic's top, from which the height is taken, is at its highest O, and 0.39 Å above the bare face's. Of the atoms in its outer 1 Å, 5 of 7 O have risen by 0.29 to 0.39 Å, 3 of 7 La have risen by 0.16 to 0.24 Å, 2 of 7 O have sunk by 0.98 to 1.00 Å and 1 of 7 La has sunk by 0.16 Å. The rest have kept their heights within 0.1 Å."]}, "run_times": ["search of a film's placings with PET-MAD (134 atoms): 105 s on 16 vCPUs (Intel Xeon).", "r²SCAN+rVV10 relaxation of a slab, 5 runs (64 to 134 atoms): 45 to 910 s each on 16 vCPUs (AMD EPYC, Intel Xeon).", "r²SCAN+rVV10 levels of a slab (134 atoms): 89 s on 16 vCPUs (AMD EPYC)."]}